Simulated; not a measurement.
{"formula": "Hf5C4N", "space_group": "Immm", "property": "dilute substitutional solute", "of": {"solute": "Cu"}, "method": {"name": "r²SCAN supercell, relaxed in a fixed cell and corrected for its strain", "program": "dft", "known_error": "In pure non-magnetic metals, plain r²SCAN missed 22 measured heats of solution by 0.13 eV on average and up to 0.5, 32 changes of volume by 0.6 Å³ and up to 3.8, with transition metals' the worst, and 18 bindings with a vacancy by 0.07 eV and up to 0.2, and all three heats at saturation were 0.3 to 0.7 eV too high; no compound was checked."}, "notes": ["One atom of Cu took the place of one of C or N or Hf in a supercell of 60 atoms that repeats every 9.8 Å, and the atoms were relaxed in the fixed cell. Each of six unlike sites was calculated.", "An element's sites are numbered in the order in which the structure lists them.", "The values leave out spin–orbit coupling."], "structure": {"cell": {"a": 3.268, "b": 4.615, "c": 16.346}, "sites": [["Hf", "2a", 0, 0, 0], ["Hf", "4i", 0, 0, 0.2], ["Hf", "4i", 0, 0, 0.3982], ["C", "4j", 0.5, 0, 0.0986], ["C", "4j", 0.5, 0, 0.3018], ["N", "2d", 0.5, 0, 0.5]], "relaxed_in": "r²SCAN", "starting_structure": "a calculated one from the Alexandria database"}, "values": {"replaces": "C", "site": ["C", "4j", 0.5, 0, 0.0986], "heat_of_solution_from_its_element_eV": 2.07, "chemical_potential_of_the_replaced_atom_for_that_heat_from_its_element_eV": -1.92, "heat_of_solution_at_saturation_eV": 2.2, "change_of_volume_Å3_per_solute_atom": 8.5}, "ground_state": {"method": "r²SCAN", "program": "dft", "energy_above_hull_meV_per_atom": 0, "magnetic_order": "none"}, "notes_on_the_results": {"notes": ["Its heat of solution on C1 is 2.07 eV, counted from fcc Cu (space group Fm-3m). That is for the growth of the host that favours the solute most, with a chemical potential, counted from the element at 0 K, of −1.92 eV for C, in equilibrium with solid Hf₃C₂N from Alexandria and solid Hf₆C₅ from Alexandria. The heat would be 2.27 eV on N, 2.36 eV on C2, 3.52 eV on Hf3, 4.00 eV on Hf1 and 4.61 eV on Hf2, in the growth that favours each. So those differences needn't be site preferences. The Cu prefers the site of C1 to that of N by 0.19 eV where the host is grown poorest in C or N, and the site of Hf3 to that of C1 by 0.48 eV where it is poorest in Hf. At saturation the heat on C1 is 2.20 eV, with chemical potentials, counted from the elements at 0 K, of −0.13 eV for Cu and −1.92 eV for C, in equilibrium with solid Hf₃C₂N from Alexandria, solid Hf₆C₅ from Alexandria and solid Hf₂Cu₇ (structure by analogy). That heat depends on how stable solid Hf₃C₂N, solid Hf₆C₅ and solid Hf₂Cu₇ really are, for which only a predicted structure was used. The higher the heat at saturation, the less dissolves.", "With the Cu on C1, relaxing moves the nearest atoms: 6 Hf by 0.16 Å outwards. The Cu ends 0.03 Å off the site, and as nearest neighbours has 6 Hf at 2.47 Å. By the cell's stress and the host's bulk modulus, each atom of Cu would swell the crystal by 8.5 Å³, or 69% of a mean atom's volume. For the fixed cell's strain, 0.05 eV has been taken off its energy there. For a large misfit, larger cells changed the heats by up to 0.2 eV in our three tests, and may change them by more. The Cu has next to no moment.", "On N the Cu would change the volume by +10.6 Å³, has next to no moment, and has 6 Hf at 2.48 Å. On C2 it would change the volume by +8.8 Å³, has next to no moment, and has 6 Hf at 2.47 Å. On Hf3 it would change the volume by +0.3 Å³, ends 0.57 Å off the site, has next to no moment, and has 3 C at 2.05 to 2.20 Å. On Hf1 it would change the volume by −1.6 Å³, has a moment of 0.34 μB, and has 4 C at 2.31 Å and 2 N at 2.47 Å.", "No site between the atoms was calculated. Each cell was relaxed again after the Cu had been pushed 0.3 Å off its place, so that no symmetry could hold it. That gained no more than 0.02 eV. A lower form may still have been missed. Zero-point motion and the entropy of vibrations are left out."]}, "run_times": {"this_property": ["Choice of a supercell: 3 s on 16 vCPUs (AMD EPYC).", "r²SCAN single point (10 atoms, 1,296 k-points): 1.7 min on 4 vCPUs (Intel Xeon 6975P-C).", "r²SCAN single point, 14 runs: from 20 s (10 atoms, 1,296 k-points) to 13 min (60 atoms, 216 k-points) on 16 vCPUs, summing to 57 min.", "r²SCAN relaxation in a fixed cell, 19 runs (60 atoms, 3×3×3 k-mesh): from 48 s (4 steps) to 4.6 min (8 steps) on 16 vCPUs, summing to 36 min.", "Together these used 25 vCPU-hours.", "Its runs, timed or not, include those on the perfect crystal, but not any shared ones behind its elements' energies and its competing phases."]}}